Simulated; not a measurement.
{"formula": "Mg2AuZn", "space_group": "Cmcm", "property": "optical response and colour of a metal", "method": {"name": "r²SCAN", "program": "dft", "known_error": "In our tests on 21 metals, its reflectance near 633 nm missed the measured one by 4 percentage points in the median, but by 19 to 28 in copper, TiN and AuAl₂, and in an earlier test by 38 in VN."}, "notes": ["The spectrum is that of independent particles, without local fields or spin–orbit coupling. The free electrons' damping isn't calculated, but taken as 0.1 eV. The transitions between bands are smeared by 0.1 eV, and their lifetimes, which would smooth peaks and dips, are left out.", "A reflectance is a flat surface's at normal incidence, and the colour is that of its mirror reflection in daylight. They and ε are means over polarisations. The film is free-standing and has that mean ε, and the sunlight is AM1.5G. The sphere is far smaller than the wavelength, and a value for a range is a mean over photon energy.", "r²SCAN puts the filled d bands of Au too high, so any transitions from them begin too low, in a true metal by some tenths of an eV.", "The lowest plasmon is taken as the first energy at which ε₁ rises through zero with an ε₂ under 2, or under 5 if that zero is sharp. The strongest peak of energy loss can lie far higher. Over 8 eV ε₁ often grazes zero, so the plasmon can be many eV wide, and another zero could have counted. Its energy hasn't been tested against measurement."], "caution": "The crystal's structure or ground state is in some doubt; see the notes after the results.", "structure": {"cell": {"a": 8.246, "b": 6.938, "c": 5.006}, "sites": [["Mg", "8g", 0.1846, 0.3457, 0.25], ["Au", "4c", 0, 0.6711, 0.25], ["Zn", "4a", 0, 0, 0]], "relaxed_in": "r²SCAN", "starting_structure": "a guess, made by putting other elements into another crystal's structure, and relaxing or resizing it with learned potentials"}, "values": {"unscreened_plasma_energy_of_free_electrons_eV": 6.15, "least_unscreened_plasma_energy_over_polarisations_eV": 4.8, "polarisation_of_plasmon_and_onset": "along b", "lowest_plasmon_eV": 9.51, "interband_onset_eV": null, "reflectance_percent": {"450 nm": 80, "550 nm": 81, "633 nm": 79, "650 nm": 79}, "permittivity_at_633_nm": {"ε1": -27, "ε2": 26}, "interband_ε2": {"0.5 eV": 56, "0.75 eV": 39, "1 eV": 53, "1.25 eV": 59, "1.5 eV": 49, "2 eV": 24, "3 eV": 6.5, "5 eV": 2.3}, "plasmonic_quality_−ε1/ε2_at_633_nm": 1.0, "colour_CIELAB": {"L*": 92, "a*": -1, "b*": 0, "C*": 1}, "sunlight_absorbed_by_an_opaque_piece_percent": 23, "daylight_through_a_10_nm_film_percent": 17, "width_of_hyperbolic_range_eV": 0.0, "absorption_of_a_small_sphere_in_water_um2_per_um3": {"400 to 700 nm": 9.1, "700 to 1350 nm": 2.4}, "mean_interband_ε2_from_800_to_2500_nm": 51}, "ground_state": {"method": "r²SCAN", "program": "dft", "energy_above_hull_meV_per_atom": 5, "magnetic_order": "none"}, "notes_on_the_results": {"notes": ["The free electrons' plasma energy is 6.15 eV (4.8 along a, 7.3 along b and 6.1 along c). The plasmon is given for light polarised along b, where the crystal conducts best. With the transitions between bands, the lowest plasmon lies at 9.51 eV, where that polarisation's ε₁ rises through zero and ε₂, with the free electrons' part, is 1.1.", "Up to 8 eV, the mean ε₂ of the transitions between bands has a local peak of 59 at 1.2 eV. For light polarised along b, the ε₂ of the transitions between bands is already over 1 at 0.3 eV, the lowest energy that is looked at, so no onset is given. A clear window, in which it stays under 1 just above the plasmon, is looked for only where the plasmon lies under 5 eV.", "At 633 nm, by axis, ε is −20 + 29i along a, −32 + 18i along b and −28 + 29i along c. Depending on the polarisation, it reflects 74% along a, 85% along b and 79% along c, a contrast of 11 points.", "Between 0.5 and 5 eV, a small sphere of it in water absorbs with its most prominent peak at 4.95 eV, where its cross-section for each volume is 223 μm² per μm³ and ε is −3.3 + 2.2i for the polarisation that absorbs most. The sphere's plasmon needs ε₁ near −3.5 and a small ε₂.", "From 0.79 eV to 1.30 eV, ε₁ is negative for one polarisation and positive for another. But to count as hyperbolic it has to be larger in size than ε₂ in both, and no such range is 0.05 eV wide. Within that stretch it comes nearest at 0.92 eV, where ε is −4.1 + 39i along a, −42 + 53i along b and 19 + 60i along c.", "The remaining notes are on the crystal's structure and ground state.", "Learned potentials relaxed some other structures of this formula and put them higher, and DFT didn't calculate them, so one may still be lower."]}, "run_times": {"this_property": ["r²SCAN single point with independent-particle optics (8 atoms, 420 k-points, 43 empty bands, k·p interpolation between the k-points): 16 min on 4 vCPUs (AMD EPYC)."]}}